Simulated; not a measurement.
{"formula": "Ba2CuZn2P3", "space_group": "P6_3/mmc", "property": "effective masses", "method": {"name": "r²SCAN without spin–orbit coupling or phonons, as the bare bands' conductivity masses, averaged over each edge's carriers at 300 K", "program": "The DFT code and BoltzTraP2 26.3.1"}, "notes": ["A carrier's mass is the harmonic mean over directions.", "The distance to the next band is the least at one k-point, among the states within 0.1 eV of the edge.", "Spin–orbit coupling splits a degenerate valence top, and can make the holes' density-of-states mass lighter."], "caution": "Some of these results are doubtful; see the notes after them.", "values": {"electron_mass_mₑ": 0.7, "electron_masses_by_direction_mₑ": {"in the ab plane": 0.69, "along c": 0.71}, "electron_density_of_states_mass_mₑ": 1.5, "effective_density_of_conduction_states_at_300_K_per_cm3": 4.6e+19, "conduction_bottom_at": "M", "distance_to_the_next_conduction_band_eV": 0.0, "hole_mass_mₑ": 0.43, "hole_masses_by_direction_mₑ": {"in the ab plane": 0.3, "along c": 4.8}, "hole_density_of_states_mass_mₑ": 0.95, "effective_density_of_valence_states_at_300_K_per_cm3": 2.3e+19, "valence_top_at": "Γ", "distance_to_the_next_valence_band_eV": 0.0}, "structure": {"cell": {"a": 4.163, "c": 24.064}, "sites": [["Ba", "4e", 0, 0, 0.1541], ["Cu", "2c", "1/3", "2/3", 0.25], ["Zn", "4f", "1/3", "2/3", 0.5383], ["P", "2d", "1/3", "2/3", 0.75], ["P", "4f", "1/3", "2/3", 0.0654]], "relaxed_in": "r²SCAN", "starting_structure": "a calculated one, made by putting other elements into a structure from the Materials Project or the Crystallography Open Database and relaxing it with the learned potential PET-OMat"}, "ground_state": {"method": "r²SCAN", "program": "dft", "energy_above_hull_meV_per_atom": 27, "magnetic_order": "none"}, "notes_on_the_results": {"notes": ["Two bands meet at the valence top.", "The gap of these bands, 0.10 eV, is well under HSE06's with spin–orbit coupling, 0.51, so a light band's mass is probably too light.", "The remaining notes are on the crystal's structure and ground state.", "In r²SCAN, a gap as narrow as this crystal's is often half the real one, or less."], "on_the_method": {"known_error": "These bands' gap is far from HSE06's, which our tests don't cover, and a light band's mass can then be off by a factor of two or more."}}, "run_times": {"this_property": ["r²SCAN single point with band energies, 6 runs (16 atoms, 128 k-points): from 8 s (bands at 28 k-points) to 34 s (bands at 320 k-points) on 16 vCPUs (AMD EPYC), summing to 1.9 min.", "BoltzTraP2, band interpolation and Boltzmann transport (16 atoms, 8 bands, 301 irreducible k-points): 18 s on 4 vCPUs (AMD EPYC).", "Together these used 31 vCPU-minutes."]}}